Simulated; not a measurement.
{"formula": "SrSnS3", "space_group": "Pnma", "property": "point defect", "of": {"defect": "S vacancy", "site": ["S", "4c", 0.3472, 0.25, 0.5047]}, "method": {"name": "r²SCAN supercell at one k-point, searched from several starting structures in PBEsol, corrected for its size, and set against HSE06's band edges", "program": "VASP 6.6.1, with our DFT code for the band edges and the permittivity, and pydefect 0.10.1 for the correction", "known_error": "Seven anion vacancies' levels were 0.6 eV from measured ones on average; formation energies were 0.5 eV off for Schottky and Frenkel pairs, nearly all in halides, and a like calculation of neutral oxygen vacancies was 0.8 eV off."}, "notes": ["Charges from +2 to 0 were calculated, in a supercell of 80 atoms whose images lie 11.4 Å apart. There, at one mean-value k-point, away from Γ, VASP relaxed nine defect structures with PBEsol, and then, with r²SCAN, the best at each charge that the defect held. A relaxation stops, often at its first step in the second functional, once it is predicted to gain under 4 meV more in the first or 8 meV in the second, and that gain is counted. One that runs out of steps may have up to 50 meV left. The size correction (after Kumagai and Oba) uses a static permittivity of 14 to 20 by axis. Of three sites it is on the one that is lowest at a charge of +2, by 0.07 and 0.53 eV in PBEsol. Its other charges were started only there, and on another site its levels may differ.", "The remaining notes are on the crystal's structure and ground state.", "The gap in r²SCAN is typically 20 to 30% too narrow, by our tests."], "caution": "Some of these results are doubtful; see the notes after them.", "structure": {"cell": {"a": 8.336, "b": 3.888, "c": 14.179}, "sites": [["Sr", "4c", 0.0754, 0.25, 0.1769], ["Sn", "4c", 0.3278, 0.25, 0.9422], ["S", "4c", 0.2039, 0.25, 0.785], ["S", "4c", 0.3472, 0.25, 0.5047], ["S", "4c", 0.4737, 0.25, 0.1043]], "relaxed_in": "r²SCAN", "starting_structure": "a calculated one from the Materials Project"}, "values": {"host_band_gap_eV": 1.61, "stable_charges": null, "transition_levels": [{"charges": "+2/+1", "above_valence_band_eV": null, "below_conduction_band_eV": null}, {"charges": "+1/0", "above_valence_band_eV": null, "below_conduction_band_eV": null}], "formation_energy_with_fermi_level_at_valence_band_top_eV": {"+2": -0.96, "+1": null, "0": 1.47}, "formation_energy_with_fermi_level_in_mid_gap_eV": null, "growth_for_these_energies": {"favours_the_defect": "most", "chemical_potentials_from_elements_at_0_K_eV": {"S": -0.49}, "in_equilibrium_with": ["solid SnS₂ from the Materials Project", "solid Sn₂S₃ from the Materials Project"]}, "opposite_growth": {"chemical_potentials_from_elements_at_0_K_eV": {"S": -0.16}, "in_equilibrium_with": ["solid Sr₂SnS₄ (structure by analogy)", "solid Sr₂SnS₅ (structure by analogy)"], "adds_to_formation_energy_eV": 0.34}, "unpaired_electrons": {"+2": 0, "+1": 1, "0": 0}}, "ground_state": {"method": "r²SCAN", "program": "our DFT code", "energy_above_hull_meV_per_atom": 4, "magnetic_order": "none"}, "notes_on_the_results": {"notes": ["Aligned by the mean electrostatic potential, HSE06's valence-band top lies 0.36 eV below r²SCAN's, and its conduction-band bottom 0.12 eV above r²SCAN's, whose gap is 1.12 eV with the supercell's settings. These values leave out spin–orbit coupling, which hardly changes the ground state's gap. Unless it is said below, a deep level stays put while those edges move, so its depth changes by that edge's shift.", "At a charge of +2, its 2 nearest Sn (at first 2.59 Å away) move about 0.4 Å outwards. At a charge of 0, its 2 nearest Sn (at first 2.59 Å away) move by up to 0.4 Å outwards and 0.3 Å inwards. At a charge of +1 the defect has the localised electron. 33% of its orbital is on one Sn, with 47% in all on four S nearby. The Sn's 5 bonds to S, of 2.41 to 2.65 Å, lengthen by between 0.05 and 0.21 Å. The Sn moves 0.25 Å relative to those neighbours.", "These energies put the crystal 4 meV per atom above its competing phases of other formulas, which is within the functional's error, so it is taken as level with them, which narrows the chemical potentials' range or fixes them.", "The following capture's numbers are only for information, and aren't settled, since the energy of one of its two charges isn't. At a charge of +1 the defect can capture a hole from the valence-band top, which frees 1.12 eV. The atoms then move, by 4.1 amu^½ Å in mass-weighted distance, and give 0.66 eV to phonons, so the emission peaks at 0.46 eV. Of that relaxation, 0.13 eV is the correction for the cell's size, mostly for the ions' polarisation beyond it. The motion and its forces are only those within the cell. By the forces that set off that motion, the phonons' mean energy is 23 meV, and so the Huang–Rhys factor is 29. That makes the band 0.29 eV wide at half its height in the cold, and 0.45 eV at 300 K. The two states' parabolas cross 0.08 eV up, which is the classical barrier to capture without light. Any error in HSE06's gap passes into these energies.", "No run was made at a negative charge, since the search stops where PBEsol shows no level of the defect's own for more electrons, so such a state isn't ruled out.", "At a charge of +1 the electron is loosely trapped. In our tests such ones came out up to 1.1 eV deeper than in HSE06, so that charge's energy and levels aren't settled. That charge may be the lowest in mid-gap, so the energy there isn't settled.", "These numbers aren't settled, and are only for information. The charges that came out stable are +2, +1 and 0. With the Fermi level at the valence-band top, the formation energy came out at 0.15 eV at a charge of +1. A localised carrier's energy is from an orbital of the distorted cell without it, and moves with its band edge from r²SCAN to HSE06. Counted from the valence-band top, the runs put the level (+2/+1) at 1.12 eV and the level (+1/0) at 1.31 eV. In mid-gap the formation energy came out at 0.65 eV.", "With the Fermi level less than 0.48 eV above the valence-band top its energy is below zero, so it would form until it had pushed the Fermi level back."]}, "run_times": {"this_property": ["Our DFT code, r²SCAN single point (20 atoms, 24 k-points): 17 s on 4 vCPUs (AMD EPYC).", "Our DFT code, HSE06 single point with band energies (20 atoms, 32 k-points, bands at 4 k-points): 2.6 min on 32 vCPUs (AMD EPYC).", "Our DFT code, r²SCAN single point with band energies (20 atoms, 42 k-points, bands at 4 k-points): 23 s on 4 vCPUs (AMD EPYC).", "Our DFT code, r²SCAN DFPT Γ-point phonons, permittivity and Born charges with their ground state (20 atoms, 60 k-points, further k-points of its own for the field's response): 1.7 min on 16 vCPUs (AMD EPYC).", "pydefect, finite-size charge corrections, 11 runs: 2 to 4 s each on 4 vCPUs (AMD EPYC), summing to 30 s.", "Its runs, timed or not, include those on the perfect crystal, and any on an element, but not those behind its hull of competing phases."]}}